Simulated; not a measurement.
{"formula": "Lu3Al2", "space_group": "P4_2/mnm", "property": "phonon-limited electrical resistivity", "method": {"name": "An attempt at harmonic phonons and their coupling to each spin's electrons by linear response in PBEsol, without spin–orbit coupling", "program": "dft", "known_error": "It leaves out magnons and disorder of the spins, and in our tests it gave 0.24 to 0.79 times the measured resistivities of seven magnets that are ordered at 300 K, and Fe's current a polarisation of 21%, against 77% measured in a film (arXiv:2412.20531)."}, "notes": ["It's in PBEsol since we don't run r²SCAN's linear response on magnets."], "caution": "The crystal's structure or ground state is in some doubt; see the notes after the results.", "structure": {"cell": {"a": 7.994, "c": 7.406}, "sites": [["Lu", "4d", 0, 0.5, 0.25], ["Lu", "4f", 0.1517, 0.1517, 0], ["Lu", "4g", 0.2984, 0.7016, 0], ["Al", "8j", 0.3804, 0.3804, 0.1998]], "relaxed_in": "r²SCAN", "starting_structure": "a calculated one from the Materials Project"}, "values": {"resistivity_300K_microohm_cm": null}, "ground_state": {"method": "r²SCAN", "program": "dft", "energy_above_hull_meV_per_atom": 8, "magnetic_order": "antiferromagnetic"}, "notes_on_the_results": {"notes": ["No value is given. PBEsol loses its moments, so the response would be of another state than the ground state's. Either state may be the real one.", "The remaining notes are on the crystal's structure and ground state.", "Learned potentials relaxed some other structures of this formula and put them higher, and DFT didn't calculate them, so one may still be lower.", "Only some starts reach its moments, and DFT often gives such a metal moments that the real one lacks, so this one's may not be real."]}, "run_times": {"this_property": ["PBEsol single point, 2 runs (20 atoms): 55 s (200 k-points) and 63 s (3×3×3 k-mesh, spin-polarised) on 4 vCPUs (Intel Xeon).", "PBEsol single point (20 atoms, 200 k-points, spin-polarised): 2.3 min on 16 vCPUs (Intel Xeon).", "PBEsol relaxation (20 atoms, 5×5×5 k-mesh, 5 steps): 19 s on 16 vCPUs (Intel Xeon).", "Together these used 49 vCPU-minutes."]}}